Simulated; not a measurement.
{"series": "on hydroxylated hexagonal La₂O₃(0001), with 10.0 OH per nm²: first a precursor of Hf binds at O–H and loses NMe₂ as HNMe₂; and in this step the grafted group loses NMe₂ as HNMe₂ to another O–H", "what_changes": "the rest of the precursor", "about": "These values are gathered from the members' own records, and the series may have further members that aren't given here. A pair of members is compared in the methods that have both. The methods disagree on it if two put it in opposite orders, each by more than any stated margin, and it's otherwise too close to tell if one is within that margin. Signs are counted likewise. A percentage is null where the mean size is within the margin. Agreement between methods doesn't show that they're right.", "quantities": [{"quantity": "the barrier from the lowest earlier minimum on the surface to the saddle, in eV", "methods_and_checks": ["Plane-wave PAW DFT on slabs in the DFT code, with no zero-point terms. A learned potential proposed the structures, r²SCAN+rVV10 converged them, and any other method is a single point on those. This sort of step missed our check against measurements. Against 4 measured apparent activation energies, of silanes with silica's OH and of water with Al–CH₃, with zero-point terms added, r²SCAN+rVV10 was off by 0.27 eV on average (31% of their mean size), and too low in 2. On the same structures the error was 0.26 eV (30%) in HSE06-D3(BJ), 0.28 eV (33%) in rev-vdW-DF2, 0.48 eV (56%) in RPBE. Of 5 differences over 0.3 eV between those cases, r²SCAN+rVV10 had the right sign in 3, and was off by 0.45 eV (55%) on average. One reference was measured in supercritical CO₂, and one is our slope through two measured rates. No barrier of a metal precursor, or on a nitride, was checked. As a rough test of energies, one molecule's ligand exchanges in r²SCAN+rVV10 released this share of a whole cycle's measured heat, which includes the film's condensation: 72% for Al₂O₃. RPBE has no dispersion term, so can put a state that dispersion binds, as it does a large adsorbed molecule, far too high. The methods' agreement is therefore also counted without it."], "members": [{"member": "Hf(NMe₂)₄", "r²SCAN+rVV10": 0.27, "HSE06-D3(BJ)": 0.24, "rev-vdW-DF2": 0.2, "RPBE": 0.18, "ωB97M-V": 0.37}, {"member": "HfCp(NMe₂)₃", "r²SCAN+rVV10": 0.24, "HSE06-D3(BJ)": 0.31, "rev-vdW-DF2": 0.21, "RPBE": 0.27, "ωB97M-V": 0.35}], "agreement": {"margin": 0.03, "all methods but RPBE": {"on_each_member's_sign": {"agree": 2, "disagree": 0}, "on_each_pair's_order": {"agree": 0, "disagree": 0, "too_close_to_tell": 1}}, "all methods": {"on_each_member's_sign": {"agree": 2, "disagree": 0}, "on_each_pair's_order": {"agree": 0, "disagree": 0, "too_close_to_tell": 1}}, "HSE06-D3(BJ) against r²SCAN+rVV10": {"on_each_member's_sign": {"agree": 2, "disagree": 0}, "on_each_pair's_order": {"agree": 0, "disagree": 0, "too_close_to_tell": 1}, "mean_difference": 0.02, "mean_absolute_difference_as_percent_of_the_mean_size": 19.6, "mean_absolute_difference_in_changes_between_members_as_percent_of_their_mean_size": 333.3}, "rev-vdW-DF2 against r²SCAN+rVV10": {"on_each_member's_sign": {"agree": 2, "disagree": 0}, "on_each_pair's_order": {"agree": 0, "disagree": 0, "too_close_to_tell": 1}, "mean_difference": -0.05, "mean_absolute_difference_as_percent_of_the_mean_size": 19.6, "mean_absolute_difference_in_changes_between_members_as_percent_of_their_mean_size": 133.3}, "ωB97M-V against r²SCAN+rVV10": {"on_each_member's_sign": {"agree": 2, "disagree": 0}, "on_each_pair's_order": {"agree": 0, "disagree": 0, "too_close_to_tell": 1}, "mean_difference": 0.105, "mean_absolute_difference_as_percent_of_the_mean_size": 41.2, "mean_absolute_difference_in_changes_between_members_as_percent_of_their_mean_size": 33.3}, "RPBE against r²SCAN+rVV10": {"on_each_member's_sign": {"agree": 2, "disagree": 0}, "on_each_pair's_order": {"agree": 0, "disagree": 0, "too_close_to_tell": 1}, "mean_difference": -0.03, "mean_absolute_difference_as_percent_of_the_mean_size": 23.5, "mean_absolute_difference_in_changes_between_members_as_percent_of_their_mean_size": 400.0}}}, {"quantity": "the largest rise on the whole way from the reactants to the products, any desorption included, in eV", "methods_and_checks": ["Plane-wave PAW DFT on slabs in the DFT code, with no zero-point terms. A learned potential proposed the structures, r²SCAN+rVV10 converged them, and any other method is a single point on those. This sort of step missed our check against measurements. Against 4 measured apparent activation energies, of silanes with silica's OH and of water with Al–CH₃, with zero-point terms added, r²SCAN+rVV10 was off by 0.27 eV on average (31% of their mean size), and too low in 2. On the same structures the error was 0.26 eV (30%) in HSE06-D3(BJ), 0.28 eV (33%) in rev-vdW-DF2, 0.48 eV (56%) in RPBE. Of 5 differences over 0.3 eV between those cases, r²SCAN+rVV10 had the right sign in 3, and was off by 0.45 eV (55%) on average. One reference was measured in supercritical CO₂, and one is our slope through two measured rates. No barrier of a metal precursor, or on a nitride, was checked. As a rough test of energies, one molecule's ligand exchanges in r²SCAN+rVV10 released this share of a whole cycle's measured heat, which includes the film's condensation: 72% for Al₂O₃. RPBE has no dispersion term, so can put a state that dispersion binds, as it does a large adsorbed molecule, far too high. The methods' agreement is therefore also counted without it."], "members": [{"member": "Hf(NMe₂)₄", "r²SCAN+rVV10": 0.73, "HSE06-D3(BJ)": 0.68, "rev-vdW-DF2": 0.59, "RPBE": 0.18, "ωB97M-V": 0.79}, {"member": "HfCp(NMe₂)₃", "r²SCAN+rVV10": 0.66, "HSE06-D3(BJ)": 0.61, "rev-vdW-DF2": 0.52, "RPBE": 0.27, "ωB97M-V": 0.73}], "agreement": {"margin": 0.03, "all methods but RPBE": {"on_each_member's_sign": {"agree": 2, "disagree": 0}, "on_each_pair's_order": {"agree": 1, "disagree": 0}}, "all methods": {"on_each_member's_sign": {"agree": 2, "disagree": 0}, "on_each_pair's_order": {"agree": 0, "disagree": 1}}, "HSE06-D3(BJ) against r²SCAN+rVV10": {"on_each_member's_sign": {"agree": 2, "disagree": 0}, "on_each_pair's_order": {"agree": 1, "disagree": 0}, "mean_difference": -0.05, "mean_absolute_difference_as_percent_of_the_mean_size": 7.2, "mean_absolute_difference_in_changes_between_members_as_percent_of_their_mean_size": 0.0}, "rev-vdW-DF2 against r²SCAN+rVV10": {"on_each_member's_sign": {"agree": 2, "disagree": 0}, "on_each_pair's_order": {"agree": 1, "disagree": 0}, "mean_difference": -0.14, "mean_absolute_difference_as_percent_of_the_mean_size": 20.1, "mean_absolute_difference_in_changes_between_members_as_percent_of_their_mean_size": 0.0}, "ωB97M-V against r²SCAN+rVV10": {"on_each_member's_sign": {"agree": 2, "disagree": 0}, "on_each_pair's_order": {"agree": 1, "disagree": 0}, "mean_difference": 0.065, "mean_absolute_difference_as_percent_of_the_mean_size": 9.4, "mean_absolute_difference_in_changes_between_members_as_percent_of_their_mean_size": 14.3}, "RPBE against r²SCAN+rVV10": {"on_each_member's_sign": {"agree": 2, "disagree": 0}, "on_each_pair's_order": {"agree": 0, "disagree": 1}, "mean_difference": -0.47, "mean_absolute_difference_as_percent_of_the_mean_size": 67.6, "mean_absolute_difference_in_changes_between_members_as_percent_of_their_mean_size": 228.6}}}, {"quantity": "the reaction energy, in eV", "methods_and_checks": ["Plane-wave PAW DFT on slabs in the DFT code, with no zero-point terms. A learned potential proposed the structures, r²SCAN+rVV10 converged them, and any other method is a single point on those. This sort of step missed our check against measurements. Against 4 measured apparent activation energies, of silanes with silica's OH and of water with Al–CH₃, with zero-point terms added, r²SCAN+rVV10 was off by 0.27 eV on average (31% of their mean size), and too low in 2. On the same structures the error was 0.26 eV (30%) in HSE06-D3(BJ), 0.28 eV (33%) in rev-vdW-DF2, 0.48 eV (56%) in RPBE. Of 5 differences over 0.3 eV between those cases, r²SCAN+rVV10 had the right sign in 3, and was off by 0.45 eV (55%) on average. One reference was measured in supercritical CO₂, and one is our slope through two measured rates. No barrier of a metal precursor, or on a nitride, was checked. As a rough test of energies, one molecule's ligand exchanges in r²SCAN+rVV10 released this share of a whole cycle's measured heat, which includes the film's condensation: 72% for Al₂O₃. RPBE has no dispersion term, so can put a state that dispersion binds, as it does a large adsorbed molecule, far too high. The methods' agreement is therefore also counted without it."], "members": [{"member": "Hf(NMe₂)₄", "r²SCAN+rVV10": 0.25, "HSE06-D3(BJ)": 0.25, "rev-vdW-DF2": 0.06, "RPBE": -0.93, "ωB97M-V": 0.33}, {"member": "HfCp(NMe₂)₃", "r²SCAN+rVV10": 0.43, "HSE06-D3(BJ)": 0.44, "rev-vdW-DF2": 0.25, "RPBE": -1.12, "ωB97M-V": 0.5}], "agreement": {"margin": 0.03, "all methods but RPBE": {"on_each_member's_sign": {"agree": 2, "disagree": 0}, "on_each_pair's_order": {"agree": 1, "disagree": 0}}, "all methods": {"on_each_member's_sign": {"agree": 0, "disagree": 2}, "on_each_pair's_order": {"agree": 0, "disagree": 1}}, "HSE06-D3(BJ) against r²SCAN+rVV10": {"on_each_member's_sign": {"agree": 2, "disagree": 0}, "on_each_pair's_order": {"agree": 1, "disagree": 0}, "mean_difference": 0.005, "mean_absolute_difference_as_percent_of_the_mean_size": 1.5, "mean_absolute_difference_in_changes_between_members_as_percent_of_their_mean_size": 5.6}, "rev-vdW-DF2 against r²SCAN+rVV10": {"on_each_member's_sign": {"agree": 2, "disagree": 0}, "on_each_pair's_order": {"agree": 1, "disagree": 0}, "mean_difference": -0.185, "mean_absolute_difference_as_percent_of_the_mean_size": 54.4, "mean_absolute_difference_in_changes_between_members_as_percent_of_their_mean_size": 5.6}, "ωB97M-V against r²SCAN+rVV10": {"on_each_member's_sign": {"agree": 2, "disagree": 0}, "on_each_pair's_order": {"agree": 1, "disagree": 0}, "mean_difference": 0.075, "mean_absolute_difference_as_percent_of_the_mean_size": 22.1, "mean_absolute_difference_in_changes_between_members_as_percent_of_their_mean_size": 5.6}, "RPBE against r²SCAN+rVV10": {"on_each_member's_sign": {"agree": 0, "disagree": 2}, "on_each_pair's_order": {"agree": 0, "disagree": 1}, "mean_difference": -1.37, "mean_absolute_difference_as_percent_of_the_mean_size": 401.5, "mean_absolute_difference_in_changes_between_members_as_percent_of_their_mean_size": 205.6}}}]}